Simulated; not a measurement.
{"formula": "CsGeIBr2", "space_group": "P4/mmm", "property": "spin–orbit splittings at the band edges", "method": {"name": "r²SCAN with spin–orbit coupling", "program": "dft", "known_error": "In our tests on 11 semiconductors with no atom heavier than tellurium, r²SCAN's split-off energies were typically 5% under the measured ones (in Carrier and Wei, arXiv:cond-mat/0403409), while its gaps are usually too narrow, and its spin splittings have had only one test against measurement (Sakano et al., arXiv:1205.3005)."}, "notes": ["The bands, and so the gap, were made self-consistent with spin–orbit coupling, with no atom moved.", "The crystal has an inversion, which with time reversal keeps every level twofold, so no band's spins are split."], "caution": "The crystal's structure or ground state is in some doubt; see the notes after the results.", "values": {"r²SCAN_gap_without_the_coupling_eV": 0.4, "r²SCAN_gap_with_the_coupling_eV": 0.32, "valence_top_at": "A", "conduction_bottom_at": "A", "valence_spin_splitting_meV": 0, "valence_spin_splitting_coefficient_α_eV_Å": 0, "conduction_split_off_energy_eV": 0.2, "conduction_spin_splitting_meV": 0, "conduction_spin_splitting_coefficient_α_eV_Å": 0}, "structure": {"cell": {"a": 5.521, "c": 5.847}, "sites": [["Cs", "1a", 0, 0, 0], ["Ge", "1d", 0.5, 0.5, 0.5], ["I", "1c", 0.5, 0.5, 0], ["Br", "2e", 0, 0.5, 0.5]], "relaxed_in": "r²SCAN+rVV10", "starting_structure": "a calculated one from the Alexandria database"}, "ground_state": {"method": "r²SCAN+rVV10", "program": "dft", "energy_above_hull_meV_per_atom": 20, "magnetic_order": "none"}, "notes_on_the_results": {"notes": ["Without the coupling, the conduction edge at A has three levels within 199 meV. With it, the second pair of levels there lies 228 meV higher than the first, and the third 316 meV higher. That fits one threefold level which the crystal field has split, with a split-off energy of 201 meV, though the levels' orbitals weren't examined.", "Without the coupling, the valence edge isn't a threefold level that lies clear of the other bands, so it gets no split-off energy.", "The remaining notes are on the crystal's structure and ground state.", "In r²SCAN+rVV10, a gap as narrow as this crystal's is often half the real one, or less."]}, "run_times": {"this_property": ["r²SCAN single point, 2 runs (5 atoms): 6 s (48 k-points) and 9 s (200 k-points) on 4 vCPUs (Intel Xeon).", "r²SCAN single point with band energies, 4 runs (5 atoms, 48 k-points): from 5 s (bands at 5 k-points) to 9 s (bands at 44 k-points) on 4 vCPUs (Intel Xeon), summing to 26 s.", "r²SCAN+SOC single point with band energies (5 atoms, 48 k-points, with a search for the band edges over many further k-points): 14 s on 16 vCPUs (Intel Xeon).", "Together these used 6.5 vCPU-minutes."]}}